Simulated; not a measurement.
{"formula": "Al", "space_group": "Fm-3m", "property": "relaxed structure and ground state", "method": {"name": "LAK", "program": "VASP 6.6.1", "in_general": "The crystal is relaxed with density functional theory in VASP, a plane-wave PAW code, using LAK, a meta-GGA functional, with spin. DFT starts from a learned potential's guess (PET-MAD or PET-OMat) where that lies near the starting structure, and from the starting structure too where the guess goes far. A few collinear magnetic orders are tried wherever a moment survives, and the relaxation keeps the starting symmetry unless such an order lowers it. All this is at 0 K, for perfectly ordered crystals, without zero-point energy, spin–orbit coupling, a Hubbard U or long-range dispersion forces. VASP gives the energies, forces and stresses, and our own optimiser moves the atoms and the cell, with the stress corrected for the finite cutoff."}, "structure": {"cell": {"a": 3.982}, "sites": [["Al", "4a", 0, 0, 0]], "relaxed_in": "LAK", "starting_structure": "a measured one from the Crystallography Open Database", "before_relaxation": {"space_group": "Fm-3m", "cell": {"a": 4.05}, "sites": [["Al", "4a", 0, 0, 0]]}}, "values": {"volume_Å3_per_atom": 15.79, "density_g_per_cm3": 2.84, "formation_energy_eV_per_atom": 0.0, "band_gap_eV": 0.0, "magnetic_order": "none"}, "measured": ["Measured at 298 K: a = 4.050 Å (Straumanis, Journal of Applied Physics, 1949; COD 9012002). The relaxed volume is 5.0% smaller."], "notes_on_the_results": {"notes": ["Relaxed Al: space group Fm-3m, 1 atom in the primitive cell, 15.79 Å³ per atom, 2.84 g/cm³", "Neighbours: Al has 12 Al at 2.82 Å [cuboctahedron].", "Formation energy: 0.000 eV per atom, from fcc Al (space group Fm-3m).", "Magnetism: no moments survive from a start with parallel spins.", "Band gap (LAK): none, so it is a metal. The density of states at the Fermi level, averaged over about 0.1 eV, is 0.36 per eV per atom."]}, "run_times": {"this_calculation": ["VASP, LAK single point (1 atom, 7×7×7 k-mesh, spin-polarised, light settings): 10 s on 4 vCPUs (Intel Xeon).", "The learned potential PET-OMat, finite-difference Hessian to precondition DFT's relaxation, 2 runs (1 atom): 10 to 11 s each on 4 vCPUs (AMD EPYC).", "VASP, LAK relaxation, 2 runs (1 atom, 3 steps): 18 s (14×14×14 k-mesh) and 38 s (19×19×19 k-mesh) on 4 vCPUs (Intel Xeon).", "VASP, LAK single point with band energies (1 atom, 14×14×14 k-mesh, bands at 232 k-points): 22 s on 4 vCPUs (Intel Xeon).", "Together these used 7.3 vCPU-minutes."]}}